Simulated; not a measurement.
{"formula": "YTa3O9", "space_group": "P2_1/m", "property": "effective masses", "method": {"name": "r²SCAN without spin–orbit coupling or phonons, as the bare bands' conductivity masses, averaged over each edge's carriers at 300 K", "program": "The DFT code and BoltzTraP2 26.3.1"}, "notes": ["A carrier's mass is the harmonic mean over directions.", "The distance to the next band is the least at one k-point, among the states within 0.1 eV of the edge.", "Spin–orbit coupling on its heavy atoms can change the masses markedly.", "Coordinates of k are in the reciprocal axes of the conventional cell.", "The remaining notes are on the crystal's structure and ground state.", "In a wide-gap oxide of Ti, V, Nb, Ta, Mo or W, the gap in r²SCAN is typically 0 to 15% below the measured edge of absorption, by our tests."], "caution": "Some of these results are doubtful; see the notes after them.", "values": {"electron_mass_mₑ": 1.1, "electron_masses_by_direction_mₑ": {"along b": 0.71, "at 25° from c": 1.1, "at 25° from the normal to the bc plane": 3.0}, "electron_density_of_states_mass_mₑ": 1.3, "effective_density_of_conduction_states_at_300_K_per_cm3": 3.7e+19, "conduction_bottom_at": "zone-boundary point k = (0, 0, 0.5)", "distance_to_the_next_conduction_band_eV": 0.12, "hole_mass_mₑ": 3.1, "hole_masses_by_direction_mₑ": {"along b": 1.7, "at 12° from the normal to the ab plane": 3.7, "at 12° from a": 9.4}, "hole_density_of_states_mass_mₑ": 9.5, "effective_density_of_valence_states_at_300_K_per_cm3": 7.3e+20, "valence_top_at": "Γ", "distance_to_the_next_valence_band_eV": 0.0}, "structure": {"cell": {"a": 5.261, "b": 7.449, "c": 8.22, "beta": 92.45}, "sites": [["Y", "2e", 0.0339, 0.25, 0.435], ["Ta", "2a", 0, 0, 0], ["Ta", "4f", 0.4724, 0.0076, 0.6977], ["O", "2e", 0.0994, 0.25, 0.979], ["O", "2e", 0.3358, 0.25, 0.6547], ["O", "2e", 0.4232, 0.25, 0.3125], ["O", "4f", 0.148, 0.5642, 0.7843], ["O", "4f", 0.2589, 0.5428, 0.467], ["O", "4f", 0.3254, 0.556, 0.1196]], "relaxed_in": "r²SCAN", "starting_structure": "a calculated one from the Materials Project"}, "ground_state": {"method": "r²SCAN", "program": "dft", "energy_above_hull_meV_per_atom": 1, "magnetic_order": "none"}, "notes_on_the_results": {"notes": ["A check of the slopes at some points suggests that the interpolation makes the holes about 12% too heavy.", "The remaining notes are on the crystal's structure and ground state.", "Learned potentials relaxed some other structures of this formula and put them higher, and DFT didn't calculate them, so one may still be lower."], "on_the_method": {"known_error": "We have no test on bands as narrow as its holes', whose masses depend strongly on the functional, and whose real carriers often hop as small polarons, while in our tests the electrons' masses of 12 semiconductors were 8% off HSE06's."}}, "run_times": {"this_property": ["r²SCAN single point with band energies, 5 runs (26 atoms, 36 k-points): from 9 s (bands at 63 k-points) to 50 s (bands at 320 k-points) on 16 vCPUs, summing to 2.5 min.", "BoltzTraP2, band interpolation and Boltzmann transport (26 atoms, 12 bands, 567 irreducible k-points): 10 s on 4 vCPUs (AMD EPYC).", "Together these used 41 vCPU-minutes."]}}